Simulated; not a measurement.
{"material": "amorphous SiO₂/largely crystalline HfO₂ with an oxide layer of 75% Pb and 25% Sr", "family": "dipole layers between amorphous silica and largely crystalline hafnia", "design": {"dopant": "Pb", "codopant": "Sr", "share": 25}, "added_cations_1e14_per_cm2": {"Pb": 5.44, "Sr": 1.81}, "method": "Learned potentials made this structure. NEP89 quenched the two films, and PET-MAD relaxed them, and then, with every mass set to 25 u, melted the middle of the stack at 5000 K, held it at 3200 K for 4.5 ps, cooled it to 1400 K in 9 ps and then to 100 K, and relaxed it. r²SCAN at 500 eV (PAW, Γ point, dipole correction) then relaxed it for up to 12 steps, towards 0.12 eV/Å. Atoms tagged 0 stayed where the potentials put them, and those tagged 2 moved as one body. The undoped stacks' and crystalline oxides' values were calculated beforehand in the DFT code, with the same PAW files. A threshold shift is the vacuum step of a blank, which is the same stack with a layer of HfO₂, less this stack's.", "check_against_measurements": "This method missed its check: for six elements, differences between mean shifts were 0.32 V off, where 0.25 was allowed and predicting no change gives 0.44. That supports a large change's direction, and not its size. The other quantities are unchecked. No measured shift was compared for Pb. Measured with Sr alone, in other stacks: the most negative of five caps of unknown dose (Kirsch et al., Applied Physics Letters, 2008), whose shifts were 0.25 to 0.6 V in size (Sivasubramani et al., VLSI Symposium 2007).", "limits": "There is no silicon channel, gate metal or fixed charge, and the layer was put at the interface by hand. The potentials have no explicit long-range electrostatics. PET-MAD's energies favour large dipoles more than r²SCAN's do, so it probably exaggerates differences between layers. The slab's free faces can set its gap. The melt's height is fixed by an assumed volume for each oxide, which the added thickness mostly repeats.", "note": "This is one small glass. Its step scatters from glass to glass by 0.6 to 1.2 V, depending on the layer, so only the mean of many is a prediction. A state's shares are as the DFT code divides it among the atoms, and another division would give other shares.", "zero_of_the_shifts": "The blank only adds HfO₂ to HfO₂, which should shift nothing, yet its vacuum step lies 0.26 ± 0.05 V from that of the stack with no layer, for an unknown cause. So the zero of these shifts is unsure by about that much, and those from the blank were mostly more negative than the measured ones.", "threshold_shift_of_all_cells_V": {"mean": -1.01, "standard_error": 0.082, "cells": 128, "mean_from_the_stack_with_no_layer": -0.745}, "r2SCAN": {"vacuum_step_hafnia_less_silica_eV": -0.843, "slab_gap_eV": 3.221, "highest_filled_state_shares": {"O": 0.75, "Si": 0.03, "Hf": 0.01, "Pb": 0.2, "Sr": 0.0}, "lowest_empty_state_shares": {"O": 0.35, "Si": 0.01, "Hf": 0.02, "Pb": 0.61, "Sr": 0.01}, "threshold_shift_V": -0.164, "largest_force_left_eV_per_angstrom": 0.098, "dopants": {"Pb": {"effective_coordination_number": 3.2, "oxygen_bond_angstrom": 2.297, "share_of_its_oxygens_on_Si": 0.39, "share_of_its_oxygens_on_Hf": 0.67}, "Sr": {"effective_coordination_number": 4.22, "oxygen_bond_angstrom": 2.489, "share_of_its_oxygens_on_Si": 0.6, "share_of_its_oxygens_on_Hf": 0.5}}, "Si_O_Si_bridges": 42, "oxygens_on_one_Si": 12, "O_O_bonds": 0}, "structure_from_the_learned_potentials": {"cell_angstrom": [10.5, 10.5, 30.0], "elements": "O Si O Si O O O O O O Si O Si O O O O Si O Si O O O Si O O Si O O O O Si Si Si O O Si O Si O O O O O O O Si Si Si O Si O Si Si O Si O O O O Si O Si Si O O O O O O Si O O Hf O O Hf Hf Hf Hf O Hf O O Hf O Hf Hf Hf Hf O Hf O O O Hf O O Hf Hf O O O O O O O O O O O Hf Hf O O O O O Hf O Hf Hf O Hf Hf O O O Hf O O O O O O O Hf O O O O O O O O O Pb O O O Pb O Pb Sr Sr Pb Pb Pb O O", "tags": "0111001110100100101001000110011000001110001100011101000001111011111110112112122221121222211112211221122221221212112122212112111222211211111212111111111111111111", "positions_angstrom": [[3.092, 1.121, 7.821], [2.508, 10.062, 11.492], [5.163, 6.193, 10.121], [8.145, 8.297, 10.894], [2.183, 6.984, 6.03], [3.866, 6.94, 8.07], [1.787, 2.539, 9.374], [9.57, 8.154, 10.083], [5.276, 1.89, 12.593], [9.058, 6.115, 8.739], [4.309, 0.538, 12.718], [5.565, 9.463, 7.663], [1.804, 0.98, 8.786], [0.212, 6.04, 10.901], [3.583, 2.873, 6.007], [0.832, 9.074, 6.668], [9.768, 4.309, 17.335], [8.568, 6.41, 7.229], [1.943, 10.474, 10.017], [7.041, 9.083, 8.224], [3.903, 4.361, 8.304], [9.836, 4.538, 12.826], [1.005, 6.893, 8.341], [4.42, 4.039, 6.79], [9.868, 6.897, 6.339], [7.382, 6.893, 11.396], [5.275, 9.938, 15.547], [9.535, 0.22, 5.66], [8.294, 2.97, 8.29], [1.664, 8.867, 12.054], [4.199, 10.027, 11.427], [8.001, 0.454, 6.193], [0.483, 0.132, 6.395], [3.167, 1.306, 6.216], [6.786, 10.088, 5.455], [8.024, 4.979, 6.606], [2.426, 3.594, 10.425], [7.3, 4.769, 9.845], [8.701, 3.223, 17.918], [7.524, 7.674, 7.471], [7.779, 2.079, 6.014], [0.487, 0.898, 7.842], [7.086, 8.949, 9.821], [1.359, 3.438, 11.65], [7.997, 10.326, 7.722], [5.934, 3.531, 6.996], [3.774, 6.914, 6.426], [7.952, 3.302, 9.829], [5.424, 3.038, 11.416], [2.687, 0.797, 12.706], [7.532, 3.424, 6.938], [5.924, 4.507, 11.971], [3.947, 5.738, 9.177], [5.308, 9.598, 6.066], [4.627, 8.132, 5.714], [0.841, 7.464, 6.818], [4.285, 0.281, 5.648], [6.719, 2.422, 10.566], [8.399, 9.316, 12.1], [9.907, 1.944, 12.874], [10.277, 3.226, 11.977], [4.343, 5.45, 5.962], [10.312, 6.794, 9.536], [6.471, 5.663, 10.893], [3.885, 9.446, 16.166], [9.627, 7.069, 13.248], [3.954, 3.055, 10.789], [2.7, 5.202, 10.138], [9.306, 3.086, 10.658], [1.712, 0.873, 5.583], [0.115, 5.981, 12.575], [5.976, 0.728, 16.263], [3.746, 3.121, 22.538], [7.858, 10.391, 16.588], [5.24, 4.855, 15.845], [8.946, 8.368, 24.493], [5.145, 4.877, 17.823], [10.243, 3.116, 24.121], [2.332, 8.369, 23.02], [4.995, 3.117, 24.122], [6.467, 10.117, 22.731], [10.302, 8.007, 17.988], [7.52, 4.987, 20.9], [8.996, 6.616, 22.535], [10.089, 6.598, 20.695], [8.946, 1.37, 24.492], [10.243, 6.616, 24.12], [10.244, 10.116, 24.122], [7.58, 1.367, 23.017], [1.244, 5.006, 17.732], [2.388, 8.385, 20.899], [3.542, 3.098, 19.959], [9.001, 2.97, 19.509], [8.995, 10.116, 22.535], [3.697, 8.37, 24.496], [6.86, 3.13, 20.206], [10.286, 8.732, 20.219], [3.697, 4.874, 24.497], [2.331, 4.87, 23.021], [3.193, 6.596, 20.19], [5.21, 4.466, 19.91], [0.887, 4.867, 24.543], [3.697, 1.37, 24.495], [8.947, 4.868, 24.494], [1.218, 6.619, 22.732], [6.487, 6.384, 18.007], [8.997, 3.117, 22.534], [6.14, 8.366, 24.541], [2.165, 1.615, 20.903], [6.468, 3.116, 22.732], [4.0, 3.102, 17.928], [4.994, 10.116, 24.122], [1.497, 10.091, 20.122], [7.609, 8.369, 20.894], [6.139, 1.367, 24.544], [8.92, 6.771, 19.108], [1.218, 3.117, 22.734], [1.218, 10.119, 22.733], [7.581, 4.867, 23.017], [10.342, 0.83, 20.311], [2.33, 1.368, 23.021], [6.851, 6.683, 19.94], [3.338, 5.774, 18.292], [7.58, 8.368, 23.018], [8.682, 10.143, 20.361], [10.456, 4.76, 21.026], [9.009, 8.612, 16.642], [3.746, 10.118, 22.537], [4.994, 6.616, 24.121], [6.467, 6.616, 22.73], [3.746, 6.62, 22.537], [1.12, 6.554, 19.311], [0.723, 6.768, 16.731], [0.889, 8.367, 24.545], [1.442, 3.355, 19.028], [5.002, 7.382, 20.105], [0.288, 2.869, 20.592], [7.079, 3.6, 18.165], [2.142, 4.497, 16.046], [0.889, 1.366, 24.545], [0.988, 9.62, 18.151], [6.139, 4.866, 24.543], [7.908, 10.145, 18.59], [6.53, 8.905, 15.646], [8.773, 0.428, 14.869], [7.576, 1.29, 20.947], [2.507, 6.608, 15.085], [8.764, 1.881, 17.004], [5.158, 1.956, 20.275], [1.556, 5.99, 13.263], [10.366, 9.099, 13.449], [5.05, 10.32, 13.946], [3.897, 3.141, 15.557], [7.685, 0.896, 12.787], [7.566, 6.778, 15.819], [5.108, 10.151, 20.283], [10.292, 1.982, 15.155], [2.546, 0.398, 17.074], [2.708, 4.787, 20.93], [3.206, 0.029, 19.104]]}, "structure_after_r2SCAN": {"cell_angstrom": [10.5, 10.5, 30.0], "elements": "O Si O Si O O O O O O Si O Si O O O O Si O Si O O O Si O O Si O O O O Si Si Si O O Si O Si O O O O O O O Si Si Si O Si O Si Si O Si O O O O Si O Si Si O O O O O O Si O O Hf O O Hf Hf Hf Hf O Hf O O Hf O Hf Hf Hf Hf O Hf O O O Hf O O Hf Hf O O O O O O O O O O O Hf Hf O O O O O Hf O Hf Hf O Hf Hf O O O Hf O O O O O O O Hf O O O O O O O O O Pb O O O Pb O Pb Sr Sr Pb Pb Pb O O", "tags": "0111001110100100101001000110011000001110001100011101000001111011111110112112122221121222211112211221122221221212112122212112111222211211111212111111111111111111", "positions_angstrom": [[3.092, 1.121, 7.821], [2.58, 9.975, 11.442], [5.222, 6.13, 10.067], [8.148, 8.274, 10.906], [2.183, 6.984, 6.03], [3.866, 6.94, 8.07], [1.793, 2.557, 9.336], [9.582, 8.132, 10.102], [5.344, 1.785, 12.511], [9.058, 6.115, 8.739], [4.445, 0.386, 12.617], [5.565, 9.463, 7.663], [1.804, 0.98, 8.786], [0.18, 5.974, 10.881], [3.583, 2.873, 6.007], [0.832, 9.074, 6.668], [10.171, 4.377, 17.01], [8.568, 6.41, 7.229], [1.936, 10.502, 10.034], [7.041, 9.083, 8.224], [3.903, 4.361, 8.304], [9.861, 4.427, 12.781], [1.005, 6.893, 8.341], [4.42, 4.039, 6.79], [9.868, 6.897, 6.339], [7.368, 6.88, 11.41], [5.626, 9.734, 15.33], [9.535, 0.22, 5.66], [8.294, 2.97, 8.29], [1.777, 8.734, 11.96], [4.26, 9.954, 11.276], [8.001, 0.454, 6.193], [0.483, 0.132, 6.395], [3.167, 1.306, 6.216], [6.786, 10.088, 5.455], [8.024, 4.979, 6.606], [2.485, 3.573, 10.391], [7.421, 4.748, 9.933], [9.104, 3.302, 17.616], [7.524, 7.674, 7.471], [7.779, 2.079, 6.014], [0.487, 0.898, 7.842], [7.107, 8.935, 9.818], [1.455, 3.41, 11.636], [7.997, 10.326, 7.722], [5.934, 3.531, 6.996], [3.774, 6.914, 6.426], [8.017, 3.269, 9.841], [5.462, 2.97, 11.377], [2.82, 0.621, 12.727], [7.532, 3.424, 6.938], [5.915, 4.45, 11.95], [3.947, 5.738, 9.177], [5.308, 9.598, 6.066], [4.627, 8.132, 5.714], [0.841, 7.464, 6.818], [4.285, 0.281, 5.648], [6.775, 2.393, 10.537], [8.432, 9.264, 12.121], [10.109, 1.831, 12.779], [10.378, 3.147, 11.922], [4.343, 5.45, 5.962], [10.314, 6.779, 9.539], [6.499, 5.622, 10.905], [4.28, 9.203, 16.011], [9.613, 6.931, 13.295], [4.006, 2.997, 10.72], [2.733, 5.196, 10.158], [9.386, 2.987, 10.62], [1.712, 0.873, 5.583], [0.113, 5.889, 12.556], [6.269, 0.581, 16.008], [4.196, 3.24, 22.247], [8.183, 10.327, 16.356], [5.679, 4.891, 15.566], [9.397, 8.487, 24.202], [5.578, 4.996, 17.526], [10.694, 3.236, 23.83], [2.782, 8.488, 22.729], [5.446, 3.236, 23.832], [6.917, 10.236, 22.44], [10.741, 8.1, 17.72], [7.961, 5.099, 20.61], [9.446, 6.735, 22.244], [10.544, 6.704, 20.421], [9.397, 1.489, 24.202], [10.694, 6.735, 23.83], [10.695, 10.235, 23.831], [8.031, 1.486, 22.726], [1.666, 5.103, 17.437], [2.824, 8.501, 20.606], [3.984, 3.212, 19.663], [9.446, 3.069, 19.201], [9.446, 10.235, 22.244], [4.148, 8.489, 24.205], [7.294, 3.238, 19.922], [10.732, 8.85, 19.916], [4.147, 4.993, 24.206], [2.781, 4.989, 22.73], [3.631, 6.712, 19.887], [5.645, 4.576, 19.626], [1.338, 4.986, 24.252], [4.147, 1.489, 24.204], [9.397, 4.988, 24.203], [1.669, 6.738, 22.441], [6.948, 6.456, 17.724], [9.448, 3.236, 22.244], [6.59, 8.485, 24.25], [2.615, 1.736, 20.604], [6.919, 3.236, 22.441], [4.451, 3.196, 17.649], [5.445, 10.235, 23.831], [1.939, 10.204, 19.826], [8.06, 8.476, 20.613], [6.59, 1.486, 24.253], [9.369, 6.876, 18.837], [1.668, 3.236, 22.443], [1.668, 10.238, 22.442], [8.032, 4.986, 22.726], [10.787, 0.942, 20.031], [2.781, 1.487, 22.73], [7.297, 6.791, 19.646], [3.756, 5.864, 17.998], [8.031, 8.487, 22.727], [9.134, 10.259, 20.093], [10.898, 4.868, 20.752], [9.418, 8.631, 16.368], [4.196, 10.237, 22.246], [5.445, 6.735, 23.83], [6.918, 6.736, 22.439], [4.197, 6.739, 22.246], [1.556, 6.673, 19.019], [1.153, 6.866, 16.436], [1.339, 8.486, 24.254], [1.874, 3.477, 18.734], [5.443, 7.496, 19.775], [0.728, 2.982, 20.292], [7.497, 3.696, 17.875], [2.564, 4.565, 15.78], [1.339, 1.485, 24.254], [1.423, 9.728, 17.845], [6.59, 4.985, 24.252], [8.319, 10.202, 18.339], [6.941, 8.794, 15.387], [9.135, 0.356, 14.694], [8.026, 1.406, 20.657], [2.842, 6.647, 14.743], [9.1, 1.945, 16.71], [5.601, 2.064, 19.974], [1.566, 5.922, 13.182], [10.469, 8.991, 13.421], [5.298, 10.111, 13.736], [4.296, 3.192, 15.332], [7.838, 0.895, 12.754], [8.109, 6.679, 15.49], [5.554, 10.246, 20.018], [10.696, 1.892, 15.005], [3.069, 0.362, 16.763], [3.151, 4.907, 20.637], [3.658, 0.103, 18.822]]}, "run_times": ["melt and quench of 2 cells with the learned potential PET-MAD, 64 runs (160 atoms): 2,044 to 4,398 s each on 4 vCPUs (AMD EPYC, Intel Xeon).", "r²SCAN relaxation, 128 runs (160 atoms): 132 to 1,260 s each on 16 vCPUs (AMD EPYC, Intel Xeon).", "HSE06 single point, 4 runs (160 atoms): 402 to 963 s each on 16 vCPUs (AMD EPYC, Intel Xeon)."]}